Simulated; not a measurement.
{"formula": "Sc2Hf2Zr5", "space_group": "C2/m", "property": "electric field gradients and quadrupole couplings", "method": {"name": "r²SCAN", "program": "dft", "known_error": "In our tests on 74 crystals, 83 quadrupole couplings of various elements lay typically 10% from the measured ones, and within 25% four times in five, though small ones can be far off."}, "notes": ["The gradients are for atoms at rest. Vzz is the tensor's principal value of largest size. A coupling is the size of eQVzz/h, for the isotope's tabulated quadrupole moment Q (Stone, IAEA, INDC(NDS)-0833, 2021). A site's number counts its element's sites in the structure's order.", "Spin–orbit coupling is left out, which can move the gradients at and beside Hf. In our tests it moved some heavy elements' by next to nothing, and Bi's in Bi₂Se₃ by over half."], "caution": "Some of these results are doubtful; see the notes after them.", "values": {"sites": {"Sc": {"Vzz_1e21_V_per_m2": -1.1, "asymmetry": 0.94, "Vzz_axis": "along its bonds to Hf and Zr", "isotope": "45Sc", "quadrupole_coupling_size_MHz": 5.86, "highest_NQR_line_MHz": 1.14}, "Hf": {"Vzz_1e21_V_per_m2": 5.35, "asymmetry": 0.76, "isotope": "177Hf", "quadrupole_coupling_size_MHz": 436, "highest_NQR_line_MHz": 87.6}, "Zr1": {"Vzz_1e21_V_per_m2": -3.57, "asymmetry": 0.27, "isotope": "91Zr", "quadrupole_coupling_size_MHz": 15.2, "highest_NQR_line_MHz": 4.49}, "Zr2": {"Vzz_1e21_V_per_m2": -1.48, "asymmetry": 0.46, "isotope": "91Zr", "quadrupole_coupling_size_MHz": 6.31, "highest_NQR_line_MHz": 1.82}, "Zr3": {"Vzz_1e21_V_per_m2": 3.45, "asymmetry": 0.07, "isotope": "91Zr", "quadrupole_coupling_size_MHz": 14.7, "highest_NQR_line_MHz": 4.4}}}, "structure": {"cell": {"a": 16.622, "b": 3.209, "c": 9.621, "beta": 125.09}, "sites": [["Sc", "4i", 0.445, 0, 0.6682], ["Hf", "4i", 0.3321, 0, 0.0026], ["Zr", "2a", 0, 0, 0], ["Zr", "4i", 0.1173, 0, 0.6761], ["Zr", "4i", 0.222, 0, 0.3318]], "relaxed_in": "r²SCAN", "starting_structure": "a calculated one from the Alexandria database"}, "ground_state": {"method": "r²SCAN", "program": "dft", "energy_above_hull_meV_per_atom": 90, "magnetic_order": "none"}, "notes_on_the_results": {"notes": ["At Hf, Zr1, Zr2 and Zr3, a coarser mesh of k-points may change the gradient by up to a quarter, or by 0.04 × 10²¹ V/m² where it is small.", "Where the asymmetry is near 1, Vzz's sign and axis say little."]}, "run_times": {"this_property": ["r²SCAN single point with electric field gradients, 2 runs (9 atoms): 26 s (900 k-points) and 42 s (2,187 k-points) on 16 vCPUs (AMD EPYC)."]}}